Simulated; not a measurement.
{"formula": "Si2ON2", "space_group": "Cmc2_1", "property": "relaxed structure and ground state", "method": {"name": "r²SCANh", "program": "dft", "in_general": "The crystal is relaxed with density functional theory in a plane-wave PAW code, using r²SCANh, a hybrid of r²SCAN with a tenth of exact exchange, with spin. DFT starts from a learned potential's guess (PET-MAD or PET-OMat) where that lies near the starting structure, and from the starting structure too where the guess goes far. A few collinear magnetic orders are tried wherever a moment survives, and the relaxation keeps the starting symmetry unless such an order lowers it. All this is at 0 K, for perfectly ordered crystals, without zero-point energy, spin–orbit coupling, a Hubbard U or long-range dispersion forces. Here r²SCAN relaxes each crystal first and searches its magnetic orders. r²SCANh then relaxes it again on a coarser k-mesh, and its energy is corrected to the usual mesh by the change that r²SCAN shows between the two. That leaves an error of about 2 meV per atom in an insulator, and up to 20 in a metal. Where both functionals give a crystal no moments and a gap of over 0.15 eV, and r²SCAN shows that the coarser mesh displaces its structure, that is corrected in the same way."}, "structure": {"cell": {"a": 8.868, "b": 5.492, "c": 4.848}, "sites": [["Si", "8b", 0.1768, 0.1506, 0], ["O", "4a", 0, 0.2099, 0.0506], ["N", "8b", 0.2186, 0.124, 0.6553]], "relaxed_in": "r²SCANh", "starting_structure": "a measured one from the Crystallography Open Database", "before_relaxation": {"space_group": "Cmc2_1", "cell": {"a": 8.872, "b": 5.492, "c": 4.849}, "sites": [["Si", "8b", 0.1768, 0.1511, 0], ["O", "4a", 0, 0.2127, 0.0515], ["N", "8b", 0.219, 0.1229, 0.6548]]}}, "values": {"volume_Å3_per_atom": 11.8, "density_g_per_cm3": 2.82, "formation_energy_eV_per_atom": -1.858, "band_gap_eV": 6.44, "least_direct_gap_eV": 6.44, "magnetic_order": "none"}, "measured": ["Measured at an unlisted temperature: a = 8.872 Å, b = 5.492 Å and c = 4.849 Å (Sjöberg et al., Acta Crystallographica C, 1991; COD 2000185). The relaxed volume is 0.1% smaller. In the measured cell, the relaxed fractional coordinates put every atom within 0.02 Å of its measured place."], "notes_on_the_results": {"notes": ["Relaxed Si₂ON₂: space group Cmc2_1, 10 atoms in the primitive cell, 11.80 Å³ per atom, 2.82 g/cm³", "Neighbours: Si has 1 O at 1.62 Å and 3 N (2 at 1.72 and 1 at 1.73 Å) [SiON₃ tetrahedron]. O has 2 Si at 1.62 Å (151° apart). N has 3 Si (2 at 1.72 and 1 at 1.73 Å). The shortest Si–Si distance is 2.93 Å.", "Formation energy: −1.858 eV per atom, from Si (space group Fd-3m), O₂ molecules and N₂ molecules.", "Magnetism: no moments.", "r²SCAN had relaxed the crystal to 11.87 Å³ per atom.", "Band gap (r²SCANh): 6.44 eV, direct, at Γ. On this structure r²SCAN's gap is 5.64 eV, and direct."]}, "run_times": {"this_calculation": ["r²SCAN single point, 4 runs (10 atoms): from 4 s (36 k-points) to 7 s (360 k-points) on 4 vCPUs, summing to 24 s.", "r²SCAN relaxation (10 atoms, 72 k-points, 6 steps): 13 s on 4 vCPUs (Intel Xeon Platinum 8259CL).", "r²SCANh relaxation (10 atoms, 36 k-points, 5 steps): 9 s on 16 vCPUs (AMD EPYC).", "r²SCAN single point with band energies, 2 runs (10 atoms, 96 k-points): 5 s (bands at 4 k-points) and 7 s (bands at 100 k-points) on 4 vCPUs.", "r²SCANh single point (10 atoms, 60 k-points): 6 s on 16 vCPUs (AMD EPYC).", "Together these used 7.3 vCPU-minutes."]}}